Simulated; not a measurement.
{"formula": "La2AgGaSe5", "space_group": "Cmc2_1", "property": "relaxed structure and formation energy", "method": {"name": "r²SCAN+rVV10", "program": "dft"}, "notes": ["The hull is built from a list of measured and predicted phases of these elements, in the same method. Most of those were relaxed by a learned potential and then loosely by DFT, which in a few left the potential's cell as it was.", "In our tests the cohesive energies of 22 transition metals missed by 0.4 eV per atom on average, and a compound carries its elements' errors in proportion.", "A label such as La1 counts that element's sites, in the structure's order.", "Our list of phases has no other structure of this formula, so none was compared.", "r²SCAN+rVV10 puts Cu's and Ag's filled d levels too high, so such a compound's gap is typically 0.6 to 1.1 eV too narrow, and can close."], "values": {"formation_energy_eV_per_atom": -1.513, "energy_above_hull_meV_per_atom": 25, "cohesive_energy_eV_per_atom": 4.64, "band_gap_eV": 1.07, "gap_is_direct": false, "least_direct_gap_eV": 1.21, "density_g_per_cm3": 6.34, "volume_Å3_per_atom": 24.74, "magnetic_order": "none", "dimensions_of_bonding": 3, "is_polar": true, "nearest_neighbours_Å": {"Ga–Se": 2.4, "Ag–Se": 2.63, "La–Se": 2.94}, "neighbours": {"Ag": "6 Se (5 at 2.63 to 2.93 and 1 at 3.39 Å) [AgSe₆ octahedron, uneven bonds, angles 79 to 100°]", "La1 and La2": "8 Se at 2.94 to 3.51 Å", "Ga": "4 Se (1 at 2.40, 1 at 2.42 and 2 at 2.46 Å) [GaSe₄ tetrahedron, angles 92 to 115°]", "Se1": "2 Ga at 2.46 Å (112° apart), 2 La at 3.29 and 3.32 Å and 1 Ag at 3.39 Å", "Se2": "2 Ag at 2.74 Å and 3 La (2 at 2.94 and 1 at 3.10 Å)", "Se3": "1 Ga at 2.40 Å, 2 Ag at 2.93 Å and 3 La (2 at 3.13 and 1 at 3.51 Å)", "Se4": "1 Ag at 2.63 Å and 4 La (2 at 3.03 and 2 at 3.10 Å)", "Se5": "1 Ga at 2.42 Å and 4 La (2 at 3.15 and 2 at 3.18 Å)"}, "shortest_distances_of_other_pairs_Å": {"Ag–Ga": 3.61, "Ag–La": 3.75, "La–Ga": 3.91}, "lowest_mixture_of_other_formulas": [{"formula": "La2Se3", "space_group": "Pnma", "share_of_atoms": 0.556, "formation_energy_eV_per_atom": -2.356, "structure_is_by_analogy": true}, {"formula": "AgGaSe2", "space_group": "I-42d", "share_of_atoms": 0.444, "formation_energy_eV_per_atom": -0.515, "structure_is_from": "the Materials Project"}], "energy_above_that_mixture_meV_per_atom": 25}, "structure": {"cell": {"a": 4.09, "b": 18.306, "c": 11.898}, "sites": [["Ag", "4a", 0, 0.2245, 0], ["La", "4a", 0, 0.1214, 0.3393], ["La", "4a", 0, 0.1277, 0.7219], ["Ga", "4a", 0, 0.4315, 0.5717], ["Se", "4a", 0, 0.0409, 0.9642], ["Se", "4a", 0, 0.2909, 0.348], ["Se", "4a", 0, 0.3157, 0.6658], ["Se", "4a", 0, 0.3671, 0.0267], ["Se", "4a", 0, 0.4979, 0.748]], "relaxed_in": "r²SCAN+rVV10", "before_relaxation": {"source": "a calculated one from the Alexandria database", "space_group": "Cmc2_1", "cell": {"a": 4.118, "b": 18.585, "c": 11.952}, "sites": [["Ag", "4a", 0, 0.2269, 0], ["La", "4a", 0, 0.121, 0.3432], ["La", "4a", 0, 0.1265, 0.7267], ["Ga", "4a", 0, 0.4315, 0.5738], ["Se", "4a", 0, 0.0401, 0.964], ["Se", "4a", 0, 0.2899, 0.3486], ["Se", "4a", 0, 0.3164, 0.6697], ["Se", "4a", 0, 0.368, 0.0312], ["Se", "4a", 0, 0.4976, 0.7519]]}}, "notes_on_the_results": {"notes": ["DFT reaches this structure both by itself and after a learned potential has taken the relaxation's first steps. No distortion of lower symmetry was looked for, except any that an order of spins or orbitals brings, so the crystal may be unstable against one.", "Through its 6 Se, Ag shares a face with 1 La, edges with 2 Ag, 5 La and 2 Ga, and corners with 5 La. Through its 8 Se, La1 shares faces with 3 La, edges with 3 Ag, 3 La and 2 Ga, and corners with 3 Ag, 4 La and 2 Ga. Through its 8 Se, La2 shares faces with 1 Ag and 3 La, edges with 2 Ag and 3 La, and corners with 2 Ag, 4 La and 5 Ga. Through its 4 Se, Ga shares edges with 2 Ag and 2 La, and corners with 7 La and 2 Ga (Ga–Se–Ga 112°).", "The formation energy is relative to fcc Ag, double hcp La, α-Ga and trigonal Se.", "No moments survive from a start with parallel spins.", "The band gap is indirect, from a point near k = (0.2, 1, 0) to Γ. The least direct gap lies at Γ. Here k is in the reciprocal axes of the conventional cell."], "on_the_method": {"known_error": "On compounds with a large volume per atom in our tests, it missed measured formation enthalpies by 0.06 eV per atom and volumes by 1.7% on average. Its competing phases and elements may have used any of our builds. Put on one zero, their energies agreed within 0.13 meV per atom in nine of ten, but about one magnetic run in fifty ended in another state."}}, "run_times": {"relaxation_and_ground_state": ["The learned potential PET-MAD, first guess at the structure, which DFT may not use (18 atoms): 15 s on 4 vCPUs (AMD EPYC).", "r²SCAN+rVV10 single point, 2 runs (18 atoms, spin-polarised): 34 s (20 k-points) and 36 s (24 k-points) on 4 vCPUs (AMD EPYC).", "r²SCAN+rVV10 single point (18 atoms, 80 k-points): 18 s on 16 vCPUs (AMD EPYC).", "r²SCAN+rVV10 relaxation, 2 runs (18 atoms): 16 s (20 k-points, 5 steps) and 25 s (24 k-points, 8 steps) on 16 vCPUs (AMD EPYC).", "r²SCAN+rVV10 single point with band energies (18 atoms, 24 k-points, bands at 48 k-points): 19 s on 16 vCPUs (AMD EPYC).", "r²SCAN+rVV10 single point with band energies (18 atoms, 24 k-points, bands at 10 k-points): 34 s on 4 vCPUs (AMD EPYC).", "Together these used 29 vCPU-minutes."]}}